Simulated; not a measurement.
{"fragment": "MoBr4", "formula": "MoBr4", "covered_by": "C2H5*, 4 in the cell, or 3.6 a nm²", "face": "Mo(110)", "about": "Part of a network of reactions for the thermal atomic layer deposition of Mo on itself. The slab was cut from the crystal at rev-vdW-DF2's lattice (a = 3.149 Å), and is 6.7 Å thick, with its lowest 50% of atoms held. In rev-vdW-DF2's tests of this slab with Cl, CO and an adatom, a finer k-mesh than the energies' moved an energy of adsorption by up to 0.03 eV (1.5%), a wider cell (where the site was the same) by 0.02 eV (0.8%), and more held layers by 0.02 eV (0.9%), where the percentages are of those energies' mean size. ", "method": "Plane-wave PAW DFT in our DFT code. rev-vdW-DF2 made the structures and vibrations, from starts that learned potentials proposed, and r²SCAN+rVV10, optB88-vdW and RPBE are single points on those structures. optB88-vdW is close kin to rev-vdW-DF2, so their agreement shows little. RPBE has no dispersion, so it binds large fragments too weakly, to the slab and to each other. A star marks what is adsorbed. Energies are electronic, with no zero-point energy unless they say so. PET-MAD ran with D3 dispersion. The slab is Mo64, with its lowest 32 atoms held, in a cell of 1.12 nm² by 25 Å, with a dipole correction. Its k-mesh is 2×2 shifted for structures and 3×3 for energies, which are extrapolated from a Gaussian smearing of 0.2 eV. Each energy had a search for lower electronic states. rev-vdW-DF2's also tested for a magnet, and the other methods have spin only where it found one. In a bond or a structure the slab's atoms are marked (s) and the layer's (l), and z is from the slab's highest atom under the layer alone. Atoms count as bonded within 1.22 times the sum of their covalent radii plus 0.1 Å, and hollows of different stacking aren't told apart. Wavenumbers are with the slab held still, so by the reduced mass the stretch of a bond to one of its atoms is too low, by up to about half where that atom is much the lighter. The layer is held still too, so the stretch of a heavy atom's bond to one of its light atoms can be several times too low. The layer's copies are spectators, and whatever the equation names is added to them. Every structure has that same count, which stay whole on the slab but are arranged anew, and its energy is taken against the layer alone, as its own search arranged it, which needn't be the lowest way. What is added can squeeze the spectators into the rest of a small cell, which can cost more than on a wide face at this coverage. Only a metal atom that is added, bare or in a complex, may bond to spectators, and not if one of its ligands is their like. Any other bond to one counts as another species, and so as another step. Whether such a layer would form, or last at a process's temperature, isn't tested here.", "the_layer_alone_in_rev-vdW-DF2": {"copies_by_their_bonds": {"C to 1 Mo; C to 3 Mo; H to 1 Mo (×3)": 4}}, "known_errors": ["Against 9 binding energies of H, O and small molecules on Ru, Rh and Ir, derived from measurements, the mean absolute error was 0.33 eV (29% of the mean size) in rev-vdW-DF2, 0.49 (43%) in r²SCAN+rVV10, 0.33 (29%) in optB88-vdW and 0.29 (25%) in RPBE. In rev-vdW-DF2, all of them were too strong. RPBE's error is mostly that of NH₃ and two alkanes, which it binds too weakly or not at all. In rev-vdW-DF2, 7 differences between them of over 0.2 eV (0.61 on average) were 25% off, and 100% had the right sign. So rev-vdW-DF2 missed our pass mark (0.2 eV and 25%, with differences under 50% off and 85% right in sign). Trends between faces are barely tested. No measured case had a halogen, a precursor or a large ligand, or was on Mo or a compound.", "In all 26 whole reactions that were checked against tabulated enthalpies (of metal halides, carbonyls and RuO₄), all four methods put the way from the gaseous precursor to the film too far uphill, by a mean 1.6 to 1.9 eV a molecule (47% to 57% of the mean size). Their spread doesn't show this error, and how it's shared among the steps is unknown.", "That check is of clean faces. Among spectators only two values were checked, water's binding among O on Ru and CO's barrier to burning among O on Rh (with 0.44 of a layer, against the measured 0.5), and the mean absolute error was 0.18 eV (20% of the mean size) in rev-vdW-DF2, 0.33 (37%) in r²SCAN+rVV10, 0.18 (21%) in optB88-vdW and 0.27 (30%) in RPBE. These are too few for a pass.", "A lower arrangement may exist. A fragment that is no step's reactant has seldom had such a start.", "Of 161 random states and tops on covered faces, a search twice as long from another seed found one lower by over 0.1 eV for 29 (18%), by 1.12 eV at most, and only a higher one for 25. It found one for 1 of the 2 that had none.", "In 14 random cases with no spin in the narrower cells, VASP's r²SCAN+rVV10 gave the saddles' heights over their two ends within 0.008 eV of this program's on average (1.0% of their mean size), and 0.04 eV at worst."], "search": "The learned potential PET-MAD relaxed 56 starts, and then 32 changes to the lowest. The starts brought the free molecule down onto the layer or into a hole in it, or took its poses from the clean face, so a lower form may lie behind a barrier. One more had DFT's state on the clean face, held while the spectators settled. Some were set aside, as it broke up (5 starts). Another learned potential relaxed the lowest again. DFT relaxed 6 of the proposed structures.", "reaction": "MoBr4(g) → MoBr4*", "its_energy_eV": {"covered": {"rev-vdW-DF2": -4.92, "r²SCAN+rVV10": -5.12, "optB88-vdW": -4.86, "RPBE": -2.07, "range": "3.05 eV, 72% of their mean size (0.26 eV without RPBE)", "signs": "agree"}, "clean": {"rev-vdW-DF2": -6.38, "r²SCAN+rVV10": -6.63, "optB88-vdW": -6.23, "RPBE": -4.08}}, "rise_from_the_clean_face_eV": {"rev-vdW-DF2": 1.46, "r²SCAN+rVV10": 1.5, "optB88-vdW": 1.37, "RPBE": 2.01, "range": "0.64 eV, 40% of their mean size (0.13 eV without RPBE)", "signs": "agree"}, "entrance": "PET-MAD pressed the molecule through the layer onto the slab and lifted it off in several ways, and DFT relaxed only the highest point of the lowest one or two, with the height of its centre held and springs that keep its bonds from stretching far, which can raise it. A point whose layer then moved by over 0.8 Å is passed over, so the easiest way in may be lower. It lay 4.8 Å from the slab, and at -0.35 eV against the free molecule in rev-vdW-DF2. So no clear barrier over the gas was seen, but the potential may hide one further in.", "in_rev-vdW-DF2": {"bonded": "Mo to 4 Mo; Br to 2 Mo (×2); Br to 1 Mo", "bonded_on_the_clean_face": "Mo to 3 Mo; Br to 3 Mo (×3); Br to 2 Mo", "bonds_to_the_slab_Å": {"Mo1–Mo(s)": [2.54, 2.56, 2.73, 3.21], "Br3–Mo(s)": [2.69, 2.74], "Br4–Mo(s)": [2.7, 2.74], "Br5–Mo(s)": [2.69]}, "own_bonds_Å": {"Mo1–Br2": 2.57, "Mo1–Br3": 2.76, "Mo1–Br4": 2.75, "Mo1–Br5": 2.65}, "bader_charge_e": -1.43, "bader_charges_e": {"Mo1": 0.65, "Br2": -0.58, "Br3": -0.5, "Br4": -0.5, "Br5": -0.5}, "work_function_eV": {"the_layer_alone": 3.19, "with_it": 4.34}, "wavenumbers_cm-1": "42 47 60 79 87 92 110 112 122 130 135 143 165 170 234", "to_the_nearest_spectators_Å": ["Br4–H(l) 2.60", "Br5–H(l) 2.77", "Br3–H(l) 2.82"], "structure_Å": "Mo1 0.00 0.00 1.92; Br2 -0.92 0.64 4.23; Br3 1.91 1.97 2.23; Br4 -1.04 -2.52 2.25; Br5 2.15 -1.40 2.58; Mo(s) -2.06 1.49 -0.03; Mo(s) -1.25 -1.04 -0.04; Mo(s) 0.56 1.53 -0.05; Mo(s) 1.57 -1.10 -0.03; Mo(s) 3.29 1.51 -0.09; Mo(s) -0.28 -3.65 -0.08; H(l) -3.44 -1.57 1.94; H(l) 4.33 -3.02 3.07; H(l) 2.84 4.61 1.95"}, "doubts": ["Some of these results are doubtful; see the notes after them."], "notes_on_the_results": {"doubts": ["In rev-vdW-DF2 1 of 6 starts of MoBr4* didn't stay as they were. The lowest of those became MoBr3* + Br*, 0.04 eV above the given state, which may be short-lived.", "In rev-vdW-DF2 4 of 6 starts of MoBr4* on the clean face didn't stay as they were. The lowest of those became Mo* + 4 Br*, 1.16 eV below the given state, which may be short-lived.", "On PET-MAD 110 of 112 starts of MoBr4* on the clean face broke up, so it may split as it lands. Its state is only the lowest that stayed whole."]}, "run_times": ["a search for a fragment's layers with the learned potential PET-MAD (141 atoms): 2,968 s on 16 vCPUs (AMD EPYC).", "anneals by molecular dynamics, and relaxations with a learned potential, and not DFT (92 atoms): 131 s on one shared H100.", "relaxations with a learned potential, and not DFT, 2 runs (92 to 97 atoms): 1 to 2 s each on one shared H100.", "rev-vdW-DF2 relaxation of a slab in our DFT code, 10 runs (92 to 97 atoms): 65 to 570 s each on 16 vCPUs (AMD EPYC, Intel Xeon).", "rev-vdW-DF2 single point on a slab in our DFT code, with a search for lower electronic states, 6 runs (92 to 97 atoms): 41 to 389 s each on 16 vCPUs (AMD EPYC, Intel Xeon).", "a search for a fragment's poses with the learned potential PET-MAD (69 atoms): 486 s on 16 vCPUs (AMD EPYC).", "a search for a fragment's poses among spectators with the learned potential PET-MAD (97 atoms): 741 s on 16 vCPUs (AMD EPYC).", "a search for spectators' places around a held fragment with the learned potential PET-MAD (97 atoms): 230 s on 16 vCPUs (Intel Xeon).", "r²SCAN+rVV10 single point on a slab in our DFT code, with a search for lower electronic states, 4 runs (92 to 97 atoms): 171 to 746 s each on 16 vCPUs (AMD EPYC, Intel Xeon).", "optB88-vdW single point on a slab in our DFT code, with a search for lower electronic states, 4 runs (92 to 97 atoms): 62 to 349 s each on 16 vCPUs (AMD EPYC, Intel Xeon).", "RPBE single point on a slab in our DFT code, with a search for lower electronic states, 4 runs (92 to 97 atoms): 38 to 309 s each on 16 vCPUs (AMD EPYC, Intel Xeon).", "rev-vdW-DF2 force constants of an adsorbate by finite differences in our DFT code (97 atoms): 1,149 s on 16 vCPUs (Intel Xeon).", "rev-vdW-DF2 relaxation with a molecule's height held in our DFT code, with the learned potential PET-MAD choosing the steps, 2 runs (97 atoms): 297 to 348 s each on 16 vCPUs (Intel Xeon)."]}